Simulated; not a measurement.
{"formula": "Tl6MnNbS8", "space_group": "P-43m", "property": "magnetic ground state among collinear orders", "method": {"name": "r²SCAN+rVV10", "program": "dft", "known_error": "On insulators without a U in our tests, it told rightly whether a magnet has a net moment or is an antiferromagnet in 124 of 135, missed measured ordered moments by 0.4 μB on average, and gave an order to 9 of 22 that really have none. Its competing phases and elements may have used any of our builds. Put on one zero, their energies agreed within 0.13 meV per atom in nine of ten, but about one magnetic run in fifty ended in another state."}, "notes": ["The moments are spins alone, and a site's is that within a sphere whose radius is about 0.4 of its atom's shortest bond.", "A label such as S1 counts that element's sites, in the structure's order.", "The values with spin–orbit coupling rest on a further run, with no atom moved and the spins started along c. All the others leave it out.", "The ground state's two gaps alone don't show whether spin–orbit coupling has inverted the bands."], "caution": "Some of these results are doubtful; see the notes after them.", "values": {"magnetic_order": "ferromagnetic", "kind_of_order_is_decided_in_this_method": true, "net_moment_μB_per_formula_unit": 2.0, "magnetisation_T": 0.054, "site_moments_μB": {"Mn": 1.91, "S1": -0.03}, "with_spin_orbit": {"sizes_of_spin_moments_μB": {"Mn": 1.89}, "net_spin_moment_μB_per_formula_unit": 1.99}, "without_it_on_the_same_k_points": {"sizes_of_spin_moments_μB": {"Mn": 1.89}, "net_spin_moment_μB_per_formula_unit": 2.0}, "list_of_orders": [{"order": "parallel spins", "energy_meV_per_magnetic_atom": 0}, {"order": "spins opposed in all of the Mn–Mn pairs at 7.56 Å", "energy_meV_per_magnetic_atom": 0.7}, {"order": "spins opposed in 1/3 of the Mn–Mn pairs at 7.56 Å", "energy_meV_per_magnetic_atom": 1.3}, {"order": "spins opposed in 2/3 of the Mn–Mn pairs at 7.56 Å", "energy_meV_per_magnetic_atom": 1.5}]}, "structure": {"cell": {"a": 7.557}, "sites": [["Tl", "3c", 0, 0.5, 0.5], ["Tl", "3d", 0.5, 0, 0], ["Mn", "1a", 0, 0, 0], ["Nb", "1b", 0.5, 0.5, 0.5], ["S", "4e", 0.1613, 0.1613, 0.1613], ["S", "4e", 0.6743, 0.6743, 0.6743]], "relaxed_in": "r²SCAN+rVV10", "starting_structure": "a calculated one, made by putting other elements into a structure from the Materials Project or the Crystallography Open Database and relaxing it with the learned potential PET-OMat"}, "ground_state": {"method": "r²SCAN+rVV10", "program": "dft", "energy_above_hull_meV_per_atom": 46}, "notes_on_the_results": {"notes": ["By their coarse meshes of k-points, the list's energies can be several meV off.", "This is the lowest state found from eight collinear starts. The list's distances and energies, per Mn, are from rougher runs with fewer k-points, on the structure relaxed from parallel spins. With the two compared states relaxed and with the full k-points, the best other state lies 7.7 meV per Mn higher. The gap depends on the magnetic order: on the k-points of the final runs in r²SCAN+rVV10, an order with opposed spins at +7.7 meV per Mn has a gap about 0.9 eV wider than the given order's. The list leaves out the state without moments, which lies at +649.", "Calculated moments can open a gap as narrow as this crystal's in one that is really a metal, as r²SCAN's do in TaSe₂, though a real gap may also be wider."]}}